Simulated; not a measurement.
{"formula": "BaSrIn2Sn2", "space_group": "P6_3/mmc", "property": "orbital make-up of the electronic states", "method": {"name": "r²SCAN, with Löwdin's projections of the states", "program": "our DFT code", "known_error": "In our tests on 61 crystals, our DFT code and VASP agreed within 0.05 eV on a centre and 1 point on a share nine times in ten, but another choice of orbitals often changes a share by 10 to 60% of itself, and typically moves a centre by 0.1 eV, or by 0.3 for an early metal's d and 0.7 for a metal's p."}, "notes": ["Our DFT code projects the states on free atoms' orbitals, made orthogonal by Löwdin's method, and our own script averages over energy, so counts and shares are approximate.", "A shell's centre is the mean energy of the middle 80% of its filled states, over all its element's atoms, and its marks are the means around their 10% and 90% points. Its count includes its share of the bonds, so a formally empty shell has one too.", "Energies are from the Fermi level, and states are counted down to −17 eV. A shell may have gaps between its marks, so its centre is a mean and needn't be a level. Weight in a distant band can pull a mark far out, and the centre too.", "Densities of states are of both spins, and are converged to about 5%, except beside narrow peaks and in dips. Those at the Fermi level are averaged over about 0.1 eV, so beside a steep edge they take in its tail.", "The rest of the states lies in shells that aren't named, such as most elements' outer s, or in no orbital, as between the atoms. Most metals' empty p shells aren't projected on, so their neighbours' counts and shares take in part of that weight.", "The empty d shells of Ba and Sr are projected on for the shares, and not for the counts.", "The d shells of Ba and Sr are wide enough to take in part of the neighbours' states, so their weight at the Fermi level can be too high.", "These states are calculated without spin–orbit coupling, which would split Ba 5p, In 5p and Sn 5p."], "structure": {"cell": {"a": 4.868, "c": 19.354}, "sites": [["Ba", "2a", 0, 0, 0], ["Sr", "2b", 0, 0, 0.25], ["In", "4f", "1/3", "2/3", 0.1621], ["Sn", "4f", "1/3", "2/3", 0.6158]], "relaxed_in": "r²SCAN", "starting_structure": "a calculated one from the Open Quantum Materials Database"}, "values": {"filled_shells": {"Ba 5p": {"electrons_per_atom": 6.0, "centre_eV": -14.49, "lower_mark_eV": -14.6, "upper_mark_eV": -14.4}, "In 5s": {"electrons_per_atom": 1.3, "centre_eV": -6.23, "lower_mark_eV": -8.8, "upper_mark_eV": -3.3}, "In 5p": {"electrons_per_atom": 2.3, "centre_eV": -3.06, "lower_mark_eV": -7.8, "upper_mark_eV": -1.3}, "Sn 5s": {"electrons_per_atom": 1.5, "centre_eV": -7.64, "lower_mark_eV": -9.0, "upper_mark_eV": -4.0}, "Sn 5p": {"electrons_per_atom": 3.3, "centre_eV": -2.44, "lower_mark_eV": -5.9, "upper_mark_eV": -1.2}}, "states_at_the_fermi_level_per_eV_per_atom": 0.11, "mean_states_per_eV_per_atom_in_ranges_from_the_fermi_level": {"−1.5 to 0 eV": 0.29, "−0.3 to 0 eV": 0.057, "0 to 0.3 eV": 0.26, "0 to 1.5 eV": 0.55}, "shares_at_the_fermi_level_percent": {"Ba 5d": 25, "Sn 5p": 18, "In 5p": 17, "Sr 4d": 15, "In 5s": 11, "Sn 5s": 6, "the rest": 8}, "states_at_the_fermi_level_per_eV_per_atom_of_its_element": {"Ba 5d": 0.17, "Sr 4d": 0.1, "In 5s": 0.036, "In 5p": 0.057, "Sn 5s": 0.021, "Sn 5p": 0.06}}, "ground_state": {"method": "r²SCAN", "program": "our DFT code", "energy_above_hull_meV_per_atom": 0, "magnetic_order": "none"}, "notes_on_the_results": {"notes": ["Within 1.5 eV of the Fermi level the density of states, per eV and atom and averaged over about 0.1 eV, is highest (0.96) at −1.40 eV. It stays above half of that from −2.48 to −1.23 eV, which reaches beyond those 1.5 eV. Within 1.5 eV of the Fermi level it is lowest (0.053) at −0.15 eV."]}, "run_times": {"this_property": ["Our DFT code, r²SCAN single point with density of states, 2 runs (12 atoms, 243 k-points, 1,024-point k-mesh for the density of states): 25 to 27 s each on 16 vCPUs (AMD EPYC).", "Of these, the runs added for the analysis of the shells (methods run: r²SCAN) used 7.2 vCPU-minutes.", "Of these, the runs added for the analysis of the Fermi level (methods run: r²SCAN) used 6.7 vCPU-minutes.", "A calculation may also rest on runs that weren't added for it."]}}